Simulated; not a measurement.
{"material": "A free film of tetragonal (P4₂/nmc) HfO2 with (110) faces, 6 layers of cations thick, at its crystal's own lattice, with 1 × (O replaced by NH) on each face of the cell", "series": ["A free film of tetragonal (P4₂/nmc) HfO2 with (110) faces, 6 layers of cations thick, at its crystal's own lattice, with both faces ended alike. What changes is the ending.", "A free film of HfO2 with faces that come from the fluorite cube's {100}, 6 layers of cations thick, at its crystal's own lattice, with 1 × (O replaced by NH) on each face of the cell. What changes is the phase and its face.", "A free film of a compound in the phase tetragonal (P4₂/nmc) with (110) faces, 6 layers of cations thick, at its crystal's own lattice, with 1 × (O replaced by NH) on each face of the cell. What changes is the compound.", "A free film of tetragonal (P4₂/nmc) HfO2 with (110) faces, 6 layers of cations thick, at its crystal's own lattice, with n × (O replaced by NH) on each face of the cell. What changes is the number n."], "method": "Plane-wave PAW DFT in VASP 6.6.1, with static nuclei and a 600 eV cutoff, on a neutral periodic film of Hf12O22N2H2 with 14 Å of vacuum and a dipole correction. It was cut from the crystal's r²SCAN+rVV10 structure (indexed on a cell of 3.565, 3.565 and 5.157 Å at 90.0°, 90.0° and 90.0°), with a face of 5.042 × 5.157 Å at 90.0°. Energies are on a 2×2 k-mesh that is shifted off Γ. Levels are on a 2×2 one with Γ, which can miss a band's edge, and so are HSE06's energies, as differences from r²SCAN+rVV10's. One-shot HSE06 is HSE06's energy and levels on r²SCAN+rVV10's orbitals, without self-consistency. There is no vibrational energy, substrate or electrode. The learned potential PET-MAD, with an electrostatic term of ours, relaxed 429 arrangements of a face on 1 cut of the crystal, with the inside held, and then 41 whole films. It also relaxed 3 starts made from the forms that like films take at another thickness or strain, in a smaller cell or in a like compound. This film comes from such a start. With steps from PET-MAD, r²SCAN+rVV10 relaxed 6 structures, and this is the lowest. The others ended +0.46, +0.46, +0.54, +1.10 and +1.10 eV from it. One that only DFT keeps may have little or no barrier against leaving its phase. No larger cell was searched, and no other phase unless this film or a like one fell into it. Every atom was free, with no symmetry. The other functionals' values are single points on that structure and on its crystal's. By our own marks, a film keeps its phase if at most a twentieth of its middle layers' bonds break, as few are new, and as vectors they lie within 0.3 Å of the crystal's on average, and keep 40% of the differences between their lengths. A bond that moves by over 1.2 Å counts as broken.", "known_errors": ["We have no measured energy for this sort of ending.", "The crystals' ionisation energies in HSE06, one-shot or self-consistent, against 9 from photoemission on oxides and GaN: 7% off on average (our mark is 10%), and 3 are too large in size; the changes between them are 71% off (mark 50%), and 24 of 27 go the right way. This missed our marks.", "A search with twice the effort, from another seed, found a lower form, by over 0.02 J/m², in 3 of 34 films with an ending or moved ions that keep their phase. The largest gain was 0.09 J/m², or 8% of their mean surface energy.", "The records give the forms so found, but a film with no such start may have missed as much.", "With hydrogen on the faces, the levels depend on which of several nearly tied arrangements is lowest. In 33 of our first 94 watered films with several forms, those within 0.1 eV of each other differed by over 0.5 eV in the vacuum's step, and by up to 1.9 eV, or 30% of an ionisation energy.", "In PBEsol, Quantum ESPRESSO's energies for each area differ from VASP's by 1.1% on average, in 82 of our bare films.", "On average over the 348 of our bare HfO2 films that had both, one-shot HSE06 differs from self-consistent HSE06 by 0.3% in the energy for each area, +0.05 eV (+0.6%) in the ionisation energy and +0.13 eV (+2.5%) in the gap.", "Another code, our DFT code, with its own PAW files, puts the polar, antipolar and tetragonal crystals' r²SCAN+rVV10 energies over the monoclinic's within 2.1 meV per cation of VASP's, and within 3.5%."], "doubts": ["Some of these results are doubtful; see the notes after them."], "thickness_at_the_crystal's_density_nm": 1.51, "r²SCAN+rVV10_phase": "Of the 48 bonds that its middle has as cut, it has broken 6, and it has made 0 new. As vectors they lie 0.75 Å from the crystal's, and have -0% of the differences between their lengths. The coordination there is 6.6. So it has left its phase, as it was cut. Of the compound's crystals that we calculated, each turned and strained to fit, the nearest to its middle is monoclinic (P2₁/c), with the atoms a root-mean-square 0.13 Å off, and the next is non-polar orthorhombic (Pbcn), at 0.36 Å.", "energies": {"about": "The film's energy over that of its crystal and the gases, for the area of its two faces, so it's their mean. The cell takes up 2 NH3 and gives off 2 H2O, as free molecules at 0 K.", "excess_energy_J_per_m2": {"r²SCAN+rVV10": 2.207, "r²SCAN": 1.898, "PBEsol": 1.818, "LDA": 2.14, "one-shot HSE06": 1.669, "HSE06": 1.665, "spread_as_percent_of_the_main_value": 25}, "the_compound's_usual_phase": "monoclinic (P2₁/c)", "the_film's_energy_over_that_phase's_crystal_and_the_gases_meV_per_cation": {"r²SCAN+rVV10": 724.7, "r²SCAN": 660.8, "PBEsol": 626.6, "LDA": 693.4, "one-shot HSE06": 607.0, "HSE06": 605.1}, "its_own_crystal's_part_of_that_meV_per_cation": {"r²SCAN+rVV10": 127.8, "r²SCAN": 147.5, "PBEsol": 134.8, "LDA": 114.6, "one-shot HSE06": 155.5, "HSE06": 154.7}, "coverage": "3.85 × (O replaced by NH) per nm²", "energy_of_the_change_from_the_bare_film_eV": {"for": "each (O replaced by NH)", "r²SCAN+rVV10": -0.128, "r²SCAN": -0.166, "PBEsol": -0.172, "LDA": -0.184, "one-shot HSE06": -0.319, "HSE06": -0.32, "methods_agree_on_the_sign": "yes"}}, "r²SCAN+rVV10_stress": {"about": "The film's stress beyond its crystal's, as the mean of its two faces. It's positive where a face would shrink, and x is along the cell's first axis.", "excess_stress_N_per_m": {"xx": -0.3, "yy": 2.4, "xy": -5.26}}, "levels_eV": {"the_top's_vacuum_over_the_bottom's": {"r²SCAN+rVV10": 0.0, "r²SCAN": 0.0, "PBEsol": 0.0, "LDA": 0.0, "HSE06": 0.0}, "about_the_edges": "Against the vacuum beside each face. The film's own edges are its last filled and first empty levels, wherever in the film they lie.", "the_film's_own_edges": {"r²SCAN+rVV10": {"top": {"ionisation_energy": 5.64, "electron_affinity": 2.28}, "bottom": {"ionisation_energy": 5.64, "electron_affinity": 2.28}, "gap": 3.36}, "one-shot HSE06": {"top": {"ionisation_energy": 6.21, "electron_affinity": 1.87}, "bottom": {"ionisation_energy": 6.21, "electron_affinity": 1.87}, "gap": 4.34}, "HSE06": {"top": {"ionisation_energy": 6.18, "electron_affinity": 1.93}, "bottom": {"ionisation_energy": 6.18, "electron_affinity": 1.93}, "gap": 4.25}}}, "r²SCAN+rVV10_structure": {"about": "Coordinations are Hoppe's effective ones, with their weighted bond lengths. An anion's charge is Bader's, with its hydrogens'. A face's anions are those down to 1.2 Å under its outer layer of cations.", "space_group_within_0.05_A": "P-1", "its_cut_leaves_two_like_faces": true, "the_crystal": {"coordination": 6.8, "bond_A": 2.143, "bader_charge_e": 2.67, "anions": ["8 O on 4 cations at 2.21 Å, -1.33 e"]}, "layers_of_cations_from_the_top": {"coordination": [5.0, 6.4, 6.6, 6.6, 6.4, 5.0], "bond_A": [2.069, 2.112, 2.116, 2.116, 2.112, 2.069], "bader_charge_e": [2.55, 2.65, 2.65, 2.65, 2.65, 2.55]}, "spacings_between_them_A": [2.627, 2.638, 2.633, 2.638, 2.627], "their_changes_from_the_crystal's_percent": [4.2, 4.7, 4.4, 4.7, 4.2], "each_face's_anions_and_any_foreign_ones_inside": {"top": ["1 NH on 2 cations at 2.11 Å, -1.17 e", "1 O on 2 cations at 2.01 Å, -1.28 e", "1 O on 3 cations at 2.04 Å, -1.28 e", "1 O on 4 cations at 2.22 Å, -1.36 e"], "bottom": ["1 NH on 2 cations at 2.11 Å, -1.17 e", "1 O on 2 cations at 2.01 Å, -1.28 e", "1 O on 3 cations at 2.04 Å, -1.28 e", "1 O on 4 cations at 2.22 Å, -1.36 e"]}, "cell_A": [[5.042, 0.0, 0.0], [0.0, 5.157, 0.0], [0.0, 0.0, 31.5]], "fractional_positions": {"H": "0.9753 0.2160 0.7779; 0.5253 0.7851 0.2221", "N": "0.9544 0.2250 0.7458; 0.5462 0.7761 0.2542", "O": "0.4122 0.7119 0.7330; 0.4690 0.2121 0.6876; 0.8710 0.7582 0.6757; 0.9437 0.2667 0.6614; 0.3346 0.8123 0.6452; 0.4135 0.3123 0.6060; 0.7865 0.7532 0.5892; 0.8783 0.2420 0.5788; 0.2479 0.6835 0.5603; 0.3358 0.1829 0.5233; 0.7028 0.7447 0.5047; 0.7977 0.2563 0.4953; 0.1648 0.8181 0.4767; 0.2527 0.3175 0.4397; 0.6223 0.7590 0.4213; 0.7141 0.2478 0.4108; 0.0871 0.6887 0.3941; 0.1661 0.1886 0.3548; 0.5568 0.7344 0.3386; 0.6296 0.2428 0.3243; 0.0316 0.7890 0.3124; 0.0884 0.2892 0.2670", "Hf": "0.7033 0.4703 0.7126; 0.1780 0.9739 0.7053; 0.6552 0.0432 0.6315; 0.0961 0.5431 0.6196; 0.5746 0.4573 0.5483; 0.0099 0.9583 0.5353; 0.4907 0.0428 0.4647; 0.9260 0.5437 0.4518; 0.4045 0.4579 0.3804; 0.8454 0.9579 0.3685; 0.3226 0.0271 0.2947; 0.7973 0.5307 0.2874"}}, "notes_on_the_results": {"doubts": ["This film has left the phase that it was cut from, so its values are those of the lowest form that was found, and its energy for each area isn't that phase's surface energy. ", "The bare film keeps this phase only while its symmetry is held, and the ending's energy counts from that held film."]}, "run_times": ["a crystal's r²SCAN+rVV10 relaxation in VASP, with steps from PET-MAD, 6 runs (12 atoms): 264 to 519 s each on 8 vCPUs (AMD EPYC).", "a search of the faces with the learned potential PET-MAD, 5 runs (36 to 38 atoms): 177 to 581 s each on 16 vCPUs (AMD EPYC, Intel Xeon).", "a film's r²SCAN+rVV10 relaxation in VASP, with steps from PET-MAD, 23 runs (36 to 38 atoms): 406 to 2,230 s each on 16 vCPUs (AMD EPYC, Intel Xeon).", "relaxations with the learned potential PET-MAD, 5 runs (36 to 38 atoms): 46 to 121 s each on 8 vCPUs (AMD EPYC, Intel Xeon).", "a film's single points in VASP, in r²SCAN+rVV10, r²SCAN, PBEsol and the LDA, with Bader's charges by critic2, 2 runs (36 to 38 atoms): 549 to 619 s each on 16 vCPUs (AMD EPYC, Intel Xeon).", "a film's one-shot HSE06 single point in VASP, after one in r²SCAN+rVV10, 2 runs (36 to 38 atoms): 351 to 363 s each on 16 vCPUs (AMD EPYC, Intel Xeon).", "a film's HSE06 single point in VASP, after one in r²SCAN+rVV10, 2 runs (36 to 38 atoms): 1,329 to 2,129 s each on 32 vCPUs (AMD EPYC).", "a crystal's single points in VASP, in r²SCAN+rVV10, r²SCAN, PBEsol and the LDA, with Bader's charges by critic2, 2 runs (12 atoms): 212 to 288 s each on 8 vCPUs (AMD EPYC).", "a crystal's one-shot HSE06 single point in VASP, after one in r²SCAN+rVV10, 3 runs (12 atoms): 132 to 157 s each on 8 vCPUs (AMD EPYC).", "a crystal's HSE06 single point in VASP, after one in r²SCAN+rVV10 (12 atoms): 391 s on 16 vCPUs (Intel Xeon).", "a crystal's HSE06 single point in VASP, after one in r²SCAN+rVV10, 2 runs (12 atoms): 583 to 947 s each on 32 vCPUs (AMD EPYC).", "a crystal's r²SCAN+rVV10 relaxation in VASP, with steps from PET-MAD, 3 runs (12 to 24 atoms): 415 to 482 s each on 16 vCPUs (AMD EPYC).", "a crystal's single points in VASP, in r²SCAN+rVV10, r²SCAN, PBEsol and the LDA, with Bader's charges by critic2 (12 atoms): 176 s on 16 vCPUs (AMD EPYC).", "a molecule's r²SCAN+rVV10 relaxation in VASP, and its single points in the other functionals, 2 runs (3 to 4 atoms): 344 to 457 s each on 16 vCPUs (AMD EPYC, Intel Xeon)."]}